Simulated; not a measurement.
{"formula": "C13H14O2S2", "space_group": "P-1", "property": "electric field gradients and quadrupole couplings", "method": {"name": "r²SCAN+rVV10", "program": "dft", "known_error": "In our tests on 74 crystals, 83 quadrupole couplings of various elements lay typically 10% from the measured ones, and within 25% four times in five, though small ones can be far off."}, "notes": ["The gradients are for atoms at rest. Vzz is the tensor's principal value of largest size. A coupling is the size of eQVzz/h, for the isotope's tabulated quadrupole moment Q (Stone, IAEA, INDC(NDS)-0833, 2021). A site's number counts its element's sites in the structure's order.", "Our tests had no ²H. Where water or a CH₃, NH₃ or NH₄ group turns, a measured coupling is an average, and can be far smaller.", "The remaining notes are on the crystal's structure and ground state.", "In a crystal of molecules, the gap in r²SCAN+rVV10 was typically 35 to 45% narrower than by G₀W₀ in our tests."], "caution": "Some of these results are doubtful; see the notes after them.", "values": {"sites": {"C1": {"Vzz_1e21_V_per_m2": 3.11, "asymmetry": 0.05}, "C2": {"Vzz_1e21_V_per_m2": 3.64, "asymmetry": 0.03}, "C3": {"Vzz_1e21_V_per_m2": 3.69, "asymmetry": 0.12}, "C4": {"Vzz_1e21_V_per_m2": 0.64, "asymmetry": 0.68}, "C5": {"Vzz_1e21_V_per_m2": 4.31, "asymmetry": 0.19}, "C6": {"Vzz_1e21_V_per_m2": 2.95, "asymmetry": 0.12}, "C7": {"Vzz_1e21_V_per_m2": 2.36, "asymmetry": 0.48}, "C8": {"Vzz_1e21_V_per_m2": 0.59, "asymmetry": 0.77}, "C9": {"Vzz_1e21_V_per_m2": 3.23, "asymmetry": 0.1}, "C10": {"Vzz_1e21_V_per_m2": 3.02, "asymmetry": 0.12}, "C11": {"Vzz_1e21_V_per_m2": -2.48, "asymmetry": 0.33}, "C12": {"Vzz_1e21_V_per_m2": 4.8, "asymmetry": 0.12}, "C13": {"Vzz_1e21_V_per_m2": 2.63, "asymmetry": 0.13}, "H1": {"Vzz_1e21_V_per_m2": 2.91, "asymmetry": 0.07, "isotope": "2H", "quadrupole_coupling_size_MHz": 0.201, "highest_NQR_line_MHz": 0.154}, "H2": {"Vzz_1e21_V_per_m2": 2.82, "asymmetry": 0.02, "isotope": "2H", "quadrupole_coupling_size_MHz": 0.195, "highest_NQR_line_MHz": 0.147}, "H3": {"Vzz_1e21_V_per_m2": 2.78, "asymmetry": 0.04, "isotope": "2H", "quadrupole_coupling_size_MHz": 0.192, "highest_NQR_line_MHz": 0.146}, "H4": {"Vzz_1e21_V_per_m2": 2.86, "asymmetry": 0.06, "isotope": "2H", "quadrupole_coupling_size_MHz": 0.197, "highest_NQR_line_MHz": 0.151}, "H5": {"Vzz_1e21_V_per_m2": 2.8, "asymmetry": 0.05, "isotope": "2H", "quadrupole_coupling_size_MHz": 0.194, "highest_NQR_line_MHz": 0.148}, "H6": {"Vzz_1e21_V_per_m2": 2.75, "asymmetry": 0.06, "isotope": "2H", "quadrupole_coupling_size_MHz": 0.19, "highest_NQR_line_MHz": 0.145}, "H7": {"Vzz_1e21_V_per_m2": 2.69, "asymmetry": 0.02, "isotope": "2H", "quadrupole_coupling_size_MHz": 0.186, "highest_NQR_line_MHz": 0.14}, "H8": {"Vzz_1e21_V_per_m2": 2.81, "asymmetry": 0.07, "isotope": "2H", "quadrupole_coupling_size_MHz": 0.194, "highest_NQR_line_MHz": 0.149}, "H9": {"Vzz_1e21_V_per_m2": 2.84, "asymmetry": 0.04, "isotope": "2H", "quadrupole_coupling_size_MHz": 0.196, "highest_NQR_line_MHz": 0.149}, "H10": {"Vzz_1e21_V_per_m2": 2.78, "asymmetry": 0.04, "isotope": "2H", "quadrupole_coupling_size_MHz": 0.192, "highest_NQR_line_MHz": 0.146}, "H11": {"Vzz_1e21_V_per_m2": 2.84, "asymmetry": 0.01, "isotope": "2H", "quadrupole_coupling_size_MHz": 0.196, "highest_NQR_line_MHz": 0.148}, "H12": {"Vzz_1e21_V_per_m2": 2.89, "asymmetry": 0.03, "isotope": "2H", "quadrupole_coupling_size_MHz": 0.199, "highest_NQR_line_MHz": 0.151}, "H13": {"Vzz_1e21_V_per_m2": 2.7, "asymmetry": 0.03, "isotope": "2H", "quadrupole_coupling_size_MHz": 0.186, "highest_NQR_line_MHz": 0.141}, "H14": {"Vzz_1e21_V_per_m2": 2.73, "asymmetry": 0.02, "isotope": "2H", "quadrupole_coupling_size_MHz": 0.189, "highest_NQR_line_MHz": 0.143}, "O1": {"Vzz_1e21_V_per_m2": -16.6, "asymmetry": 0.14, "Vzz_axis": "at 89° to its shortest bond (to C)", "isotope": "17O", "quadrupole_coupling_size_MHz": 10.3, "highest_NQR_line_MHz": 3.07}, "O2": {"Vzz_1e21_V_per_m2": -17.6, "asymmetry": 0.24, "Vzz_axis": "at 90° to its shortest bond (to C)", "isotope": "17O", "quadrupole_coupling_size_MHz": 10.9, "highest_NQR_line_MHz": 3.23}, "S1": {"Vzz_1e21_V_per_m2": 18.7, "asymmetry": 0.95, "isotope": "33S", "quadrupole_coupling_size_MHz": 31.5, "highest_NQR_line_MHz": 17.9}, "S2": {"Vzz_1e21_V_per_m2": -26.2, "asymmetry": 0.64, "isotope": "33S", "quadrupole_coupling_size_MHz": 44.0, "highest_NQR_line_MHz": 23.4}}}, "structure": {"cell": {"a": 7.736, "b": 8.776, "c": 9.641, "alpha": 77.93, "beta": 70.46, "gamma": 84.05}, "sites": [["C", "2i", 0.0003, 0.303, 0.1064], ["C", "2i", 0.0613, 0.198, 0.0088], ["C", "2i", 0.097, 0.3155, 0.2015], ["C", "2i", 0.1406, 0.0984, 0.6061], ["C", "2i", 0.178, 0.2698, 0.5668], ["C", "2i", 0.2187, 0.104, 0.0065], ["C", "2i", 0.2547, 0.2215, 0.2002], ["C", "2i", 0.2904, 0.3343, 0.4148], ["C", "2i", 0.314, 0.1153, 0.1024], ["C", "2i", 0.32, 0.6808, 0.1137], ["C", "2i", 0.3381, 0.4872, 0.3714], ["C", "2i", 0.3597, 0.228, 0.3022], ["C", "2i", 0.4013, 0.7888, 0.3926], ["H", "2i", -0.011, 0.1899, 0.9322], ["H", "2i", 0.0197, 0.0756, 0.7051], ["H", "2i", 0.0492, 0.3978, 0.2769], ["H", "2i", 0.1221, 0.6237, 0.8915], ["H", "2i", 0.1213, 0.0566, 0.5134], ["H", "2i", 0.186, 0.6299, 0.151], ["H", "2i", 0.2579, 0.0314, 0.6307], ["H", "2i", 0.2655, 0.0228, 0.9294], ["H", "2i", 0.3084, 0.7911, 0.1513], ["H", "2i", 0.3773, 0.6994, -0.008], ["H", "2i", 0.3213, 0.8721, 0.3356], ["H", "2i", 0.4363, 0.0436, 0.1038], ["H", "2i", 0.426, 0.8396, 0.478], ["H", "2i", 0.4685, 0.2412, 0.6873], ["O", "2i", 0.114, 0.3541, 0.6608], ["O", "2i", 0.4945, 0.1414, 0.303], ["S", "2i", 0.2743, 0.6169, 0.495], ["S", "2i", 0.4771, 0.544, 0.1831]], "relaxed_in": "r²SCAN+rVV10", "starting_structure": "a measured one from the Crystallography Open Database"}, "ground_state": {"method": "r²SCAN+rVV10", "program": "dft", "energy_above_hull_meV_per_atom": 188, "magnetic_order": "none"}, "notes_on_the_results": {"notes": ["By Löwdin's projections, O1's p orbital along the axis of Vzz holds 1.83 electrons, and the two across it 1.45 each on average; O2's p orbital along the axis of Vzz holds 1.85 electrons, and the two across it 1.44 each on average. These counts move charge from anions to cations, so they compare only between sites with like neighbours, and to about 0.03 electron. In our tests such counts followed large changes of a gradient, but not always those of about 10%.", "Where the asymmetry is near 1, Vzz's sign and axis say little.", "The remaining notes are on the crystal's structure and ground state.", "Its volume ends 5% smaller than in the measured structure from which it began. The calculation leaves out thermal and zero-point expansion."]}, "run_times": {"this_property": ["r²SCAN+rVV10 single point with electric field gradients (62 atoms, 75 k-points): 30 s on 16 vCPUs (Intel Xeon).", "r²SCAN+rVV10 single point (62 atoms, 75 k-points): 38 s on 16 vCPUs (Intel Xeon).", "Together these used 18 vCPU-minutes."]}}